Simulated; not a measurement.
{"formula": "GdScS3", "space_group": "Pnma", "property": "the gap and the moments in a hybrid functional", "method": {"name": "a hybrid functional, starting from the crystal as relaxed in r²SCAN", "program": "dft", "settings": {"hybrid": "B3LYP"}, "run_in": "B3LYP", "as_run": ["The DFT code calculated the crystal as relaxed in r²SCAN, with no atom moved and in its magnetic order, in B3LYP, which has 20% exact exchange at every range, with parameters fitted to molecules."], "in_general": "Bands and any moments are made self-consistent in the hybrid from the ground state's magnetic order, with atoms held and without spin–orbit coupling. The less a crystal screens, the more exact exchange it needs. In our tests against 125 nonmagnetic solids' measured gaps, HSE06 was mostly nearer where PBE0 gave under 5 eV, which averaged 0.5 too wide. PBE0 was nearer above. Beyond 6.5 eV both fell short. The DFT code gives the levels and the moments, and our own scripts find the band edges among them."}, "notes": ["The DFT code calculated the crystal as relaxed in r²SCAN, with no atom moved and in its magnetic order, in B3LYP, which has 20% exact exchange at every range, with parameters fitted to molecules."], "structure": {"cell": {"a": 7.055, "b": 9.525, "c": 6.418}, "sites": [["Gd", "4c", 0.0993, 0.25, 0.4611], ["Sc", "4a", 0, 0, 0], ["S", "4c", 0.4549, 0.25, 0.6396], ["S", "8d", 0.1855, 0.5681, 0.6769]], "relaxed_in": "r²SCAN", "starting_structure": "a measured one from the Crystallography Open Database"}, "values": {"band_gap_by_B3LYP_in_eV": 3.19}, "notes_on_the_results": {"notes": ["Band gap (B3LYP): 3.19 eV, indirect, from Γ to the zone-boundary point k = (0.5, 0, 0.5). The least direct gap is 3.24 eV, at Γ. r²SCAN's own gap is 2.09 eV, and direct. Here k is in the reciprocal axes of the conventional cell.", "Moments in B3LYP: Gd 6.98 (6.97 before) μB, with a net moment of 0.00 μB per formula unit."]}, "run_times": {"this_calculation": ["B3LYP single point with band energies (20 atoms, 24 k-points, bands at 5 k-points, spin-polarised): 5.1 min on 16 vCPUs (Intel Xeon)."]}}